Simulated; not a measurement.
{"formula": "MgZn2MnO4", "space_group": "I-42m", "property": "magnetocrystalline anisotropy and orbital moments", "method": {"name": "r²SCAN with spin–orbit coupling, in the projected form, by second variation", "program": "dft", "known_error": "On insulators with first-row d³ or high-spin d⁵ ions in our tests, it missed the measured anisotropy by up to 0.35 meV per magnetic atom. On eight of those in the DFT code, second variation missed by up to 0.13 meV, which was half of that crystal's measured value, and gave the wrong sign for one with a tiny anisotropy. r²SCAN has no unique form for spins that can tilt. On 60 random magnets with small cells, in the DFT code but with older PAW data and coarser k-meshes, the spin–orbit part in its multicollinear form, which we trust less, differed from the projected form's by a median of 21%, and had the other sign for 6. In the projected form, second variation came within 10% of self-consistent runs for 56 of the 58 of those that had both."}, "notes": ["The anisotropy is for 0 K, and includes the dipolar energy.", "The remaining notes are on the crystal's structure and ground state.", "In our tests on oxides of divalent Mn or Ni, the gap in r²SCAN with a U was mostly too narrow, by up to 1.8 eV.", "r²SCAN+U can choose the wrong magnetic order, or give one to a crystal that really has none."], "values": {"anisotropy_constant_MJ_per_m3": 0.0011, "anisotropy_energy_meV_per_magnetic_atom": 0.0006, "easy_axis": "c", "hard_axis": "[1 −1 0]", "direction_is_clear_of_the_known_error": false}, "structure": {"cell": {"a": 4.625, "c": 9.12}, "sites": [["Mg", "2a", 0, 0, 0], ["Zn", "4d", 0, 0.5, 0.25], ["Mn", "2b", 0, 0, 0.5], ["O", "8i", 0.2415, 0.2415, 0.1275]], "relaxed_in": "r²SCAN+U (U = 1.7 eV on Mn)", "starting_structure": "a calculated one from the Alexandria database"}, "ground_state": {"method": "r²SCAN+U", "program": "dft", "energy_above_hull_meV_per_atom": 50, "magnetic_order": "antiferromagnetic"}, "notes_on_the_results": {"notes": ["In the calculated order, spins are opposed in all of the Mn–Mn pairs at 4.62 Å and in half at 5.61 Å. The real crystal's pattern can be another.", "Spin–orbit coupling is added to the collinear state by second variation. In r²SCAN the spin moments within atomic spheres are Mn ±3.99, O ±0.05 μB. This calculation leaves out the U, so its moments and gap differ from the ground state's. Without spin–orbit coupling, and on a rough k-mesh, the gap is about 0.9 eV.", "The easiest direction comes out as c. Spins along [110] cost 0.0006 meV per magnetic atom more, and along [1 −1 0], the hardest, 0.0173. The barrier between the first two is K = 0.0011 MJ/m³, to within about 0.0002 from the k-points and their smearing. K is less than semilocal functionals usually miss by in an insulator, so which direction is easier isn't settled. The order has less symmetry than the crystal, and this is for the domain whose spins are reversed by the shortest step along [1 −1 1] and kept by that along [111].", "In meV per magnetic atom, the energy along [110] less that along c is made of −0.0155 from spin–orbit coupling in second variation and +0.0161 from the dipolar fields between the atoms (without a sample's shape). Half the change in each element's spin–orbit energy is Mg +0.0002, Zn −0.0079, Mn −0.0088, O +0.0009. That splits what two elements cause together equally between them, and would add up to the first part if second order were exact.", "Orbital moments projected on orthogonalised (Löwdin) atomic orbitals are all under 0.002 μB.", "The dipolar part is summed over the spin density of the run without spin–orbit coupling. It leaves out each atom's field on itself, taking an atom to be all the points that lie nearest to it. With touching spheres as the atoms, it would be +0.0174 meV per magnetic atom, in place of +0.0161.", "In its projected form, r²SCAN sees the spin density only along the direction that is being tested, so a tilt of the spins away from that direction has no exchange field.", "The finest k-mesh has 672 points, with a smearing of 0.05 eV. The directions are compared by their free energies at that smearing. The PAW data and the cutoff, of 594 eV, are the defaults of the DFT code."]}, "run_times": {"this_property": ["r²SCAN single point, 2 runs (16 atoms, spin-polarised): 22 s (48 k-points) and 31 s (84 k-points) on 4 vCPUs (Intel Xeon).", "NumPy and SciPy, dipolar sum over the spin density: 12 s on 4 vCPUs (Intel Xeon).", "r²SCAN single point with force-theorem magnetic anisotropy, continued from the converged state (16 atoms, 84 k-points, 672-point k-mesh for the non-self-consistent bands, spin-polarised): 8.2 min on 4 vCPUs (Intel Xeon).", "Together these used 37 vCPU-minutes."]}}